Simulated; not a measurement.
{"formula": "NdRhO3", "space_group": "Pnma", "property": "lattice thermal conductivity", "of": {"temperature_K": 300}, "method": {"name": "the phonons' Boltzmann equation with three-phonon, four-phonon and isotope scattering, and wave-like tunnelling between branches, on forces from r²SCAN", "program": "Our DFT code, phono3py 4.13 and FourPhonon 1.3, with our own scripts for the force constants", "known_error": "In our test of r²SCAN near 300 K on 44 crystals that are bonded in three dimensions, it lay typically 13% above single crystals' measured values and 50% above polycrystals', and one in ten was off by a factor of 2."}, "notes": ["The conductivity is a mean over directions, for the perfect lattice as it is at 0 K, whether or not that survives to this temperature.", "The force constants were fitted to the forces in 70 randomly displaced supercells, with Born charges found by perturbation theory in our DFT code with r²SCAN.", "The strongest bonds set the cubic forces' share, which says little of a loosely held atom.", "The carriers' medians are weighted by the heat that each mode carries, and that of the free path needn't be the product of the other two. These medians follow whichever modes still carry the heat, so more scattering can raise them.", "Branches are counted from the lowest at each wavevector.", "The phonons' mesh has 315 wavevectors, and a listed mode's share of the heat is that of all its equivalent wavevectors together. The modes nearest Γ also stand for the longer waves that the mesh misses, so their shares, and those of the lowest frequencies, depend on the mesh.", "Tunnelling between branches is in the conductivity, and is left out of the shares of the heat and of the medians.", "The 4f levels of Nd, which scatter phonons and hold heat in a real crystal, are left out.", "An element's sites are numbered in the order in which the structure lists them.", "Wavevectors q are in the reciprocal axes of the conventional cell.", "Our tests of these vibrations against measurement had no crystal with a partly filled 4f shell in the core.", "The remaining notes are on the crystal's structure and ground state.", "Nd is calculated as trivalent, with its 4f electrons held in the core, so their moment and levels are left out. Its PAW file is pslibrary's, regenerated with an added f projector that was set by agreement with VASP."], "caution": "The crystal's structure or ground state is in some doubt; see the notes after the results.", "values": {"conductivity_W_per_m_K": 7.7, "conductivity_by_axis_W_per_m_K": {"a": 8.3, "b": 7.2, "c": 7.4}, "isotopically_pure_conductivity_W_per_m_K": 7.7, "conductivity_in_100_nm_grains_W_per_m_K": 5.3, "conductivity_by_axis_within_one_100_nm_grain_W_per_m_K": {"a": 5.7, "b": 5.2, "c": 4.9}, "frequency_below_which_heat_is_carried_in_100_nm_grains_cm-1": {"50%": 89, "90%": 234}, "percent_of_heat_by_the_lowest_three_branches_in_100_nm_grains": 49, "lattice_thermal_diffusivity_mm2_per_s": 2.8, "isochoric_heat_capacity_MJ_per_m3_K": 2.69, "heat_carriers": {"median_free_path_nm": 31, "median_speed_km_per_s": 2.8, "median_lifetime_ps": 11, "percent_of_heat_capacity_that_carries_half_the_heat": 1.2}, "frequency_below_which_heat_is_carried_cm-1": {"50%": 71, "90%": 205}, "percent_of_heat_by_frequency_cm-1": {"0 to 50": 29, "50 to 100": 38, "100 to 150": 7, "150 to 200": 15, "200 to 250": 5, "250 to 300": 1, "300 to 350": 1, "over 350": 5}, "percent_of_heat_by_branch": {"1": 20, "2": 17, "3": 26, "4": 3, "5": 2, "6": 1, "7 to 60": 30}, "modes_that_carry_the_most_heat": [{"branch": 3, "at": "q = (0, 0, 1/9)", "equivalent_wavevectors": 2, "frequency_cm-1": 38, "speed_km_per_s": 5.3, "lifetime_ps": 76, "percent_of_heat": 4.8}, {"branch": 3, "at": "q = (1/7, 0, 1/9)", "equivalent_wavevectors": 4, "frequency_cm-1": 68, "speed_km_per_s": 5.9, "lifetime_ps": 23, "percent_of_heat": 3.8}, {"branch": 3, "at": "q = (1/7, 0, 0)", "equivalent_wavevectors": 2, "frequency_cm-1": 49, "speed_km_per_s": 5.7, "lifetime_ps": 39, "percent_of_heat": 3.6}, {"branch": 3, "at": "q = (0, 1/5, 0)", "equivalent_wavevectors": 2, "frequency_cm-1": 55, "speed_km_per_s": 6.1, "lifetime_ps": 24, "percent_of_heat": 2.7}, {"branch": 3, "at": "q = (1/7, 1/5, 0)", "equivalent_wavevectors": 4, "frequency_cm-1": 72, "speed_km_per_s": 5.7, "lifetime_ps": 17, "percent_of_heat": 2.7}, {"branch": 3, "at": "q = (1/7, 1/5, 1/9)", "equivalent_wavevectors": 8, "frequency_cm-1": 82, "speed_km_per_s": 5.3, "lifetime_ps": 11, "percent_of_heat": 2.6}, {"branch": 1, "at": "q = (0, 1/5, 1/9)", "equivalent_wavevectors": 4, "frequency_cm-1": 34, "speed_km_per_s": 3.0, "lifetime_ps": 48, "percent_of_heat": 2.0}, {"branch": 3, "at": "q = (0, 1/5, 1/9)", "equivalent_wavevectors": 4, "frequency_cm-1": 63, "speed_km_per_s": 5.4, "lifetime_ps": 15, "percent_of_heat": 2.0}], "heat_capacity_weighted_anharmonic_linewidth_percent_of_frequency": 1.7, "cubic_forces_at_classical_thermal_displacements_percent_of_harmonic": 16, "four_phonon_percent_of_heat_carrying_phonons_scattering": 7, "tunnelling_percent_of_conductivity": 5}, "structure": {"cell": {"a": 5.825, "b": 7.792, "c": 5.367}, "sites": [["Nd", "4c", 0.0759, 0.25, 0.4755], ["Rh", "4a", 0, 0, 0], ["O", "4c", 0.4667, 0.25, 0.6086], ["O", "8d", 0.1965, 0.5525, 0.6859]], "relaxed_in": "r²SCAN", "starting_structure": "a measured one from the Crystallography Open Database"}, "ground_state": {"method": "r²SCAN", "program": "our DFT code", "energy_above_hull_meV_per_atom": 0, "magnetic_order_without_4f_moments": "none"}, "notes_on_the_results": {"notes": ["The conductivity would be 8% higher without four-phonon scattering, and unchanged in the relaxation-time approximation.", "Our own correction for the longest sound waves, which phono3py's mesh samples poorly, gives 14% of the conductivity.", "The grains' walls are taken to scatter every phonon. The conductivity in grains includes 0.35 W/(m K) of tunnelling, which was calculated again with the walls' scattering added to the modes' widths. The values by axis within one grain include tunnelling.", "Tunnelling isn't calculated again for the mean values without four-phonon scattering and with one isotope of each element, but is held at 0.35 W/(m K).", "By the fitted force constants, the lowest optical mode at Γ is 86 cm⁻¹, with 70% of its kinetic energy on Nd, 18% on Rh and 11% on O (11% on O2); and the lowest mode of the waves that double the cell, at q = (0, 1/2, 0), is 56 cm⁻¹, moving the atoms mostly along c, with 53% of its kinetic energy on Nd, 31% on Rh and 16% on O (11% on O2). A mode can be low because its atoms are heavy, so these shares needn't show which atom is held most loosely.", "A separate calculation of its harmonic spectrum, by frozen waves, found no imaginary mode at its own wavevectors.", "The remaining notes are on the crystal's structure and ground state.", "In our tests on compounds of Rh, Ir, Pd, Pt or Au with oxygen or a halogen, so narrow a gap in r²SCAN was typically 45 to 65% narrower than HSE06's, which may itself be too wide."]}, "run_times": {"this_property": ["Drawing of randomly displaced supercells: 3 s on 4 vCPUs (AMD EPYC).", "Our DFT code, r²SCAN single point, 74 runs: from 11 s (60 atoms, 2×2×2 k-mesh) to 38 s (100 atoms, 12 k-points) on 16 vCPUs (AMD EPYC), summing to 27 min.", "Our DFT code, r²SCAN DFPT permittivity and Born charges with their ground state (20 atoms, 96 k-points, 384-point k-mesh for the field's response in a reduced basis): 3.8 min on 16 vCPUs (AMD EPYC).", "phono3py and FourPhonon, phonon Boltzmann transport with three-phonon scattering and randomly sampled four-phonon processes, after a fit of force constants to given forces (20 atoms, 315 three-phonon q-points): 7.5 min on 16 vCPUs (AMD EPYC).", "Together these used 10 vCPU-hours."]}}